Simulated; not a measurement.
{"step": "Rh(C2H4)2(Cp)* → Rh(cyclo[CCHCHCHCH])(C2H4)2* + H*", "abbreviations": {"Cp": "cyclopentadienyl, C5H5"}, "face": "Rh(211)", "about": "Part of a network of reactions for the thermal atomic layer deposition of Rh on itself. The slab was cut from the crystal at rev-vdW-DF2's lattice (a = 3.811 Å), and is 8.4 Å thick, with its lowest 50% of atoms held. It has (111) terraces three atoms wide, between (100) steps. In rev-vdW-DF2's tests of this slab with Cl, CO and an adatom, a finer k-mesh than the energies' moved an energy of adsorption by up to 0.02 eV (1.3%), a wider cell (where the site was the same) by 0.006 eV (0.4%), and more held layers by 0.03 eV (1.7%), where the percentages are of those energies' mean size. The clean slab has no moment in rev-vdW-DF2, but r²SCAN+rVV10 has a magnetic state that is 2 meV an atom lower, which isn't used.", "method": "Plane-wave PAW DFT in our DFT code. rev-vdW-DF2 made the structures and vibrations, from starts that learned potentials proposed, and r²SCAN+rVV10, optB88-vdW and RPBE are single points on those structures. optB88-vdW is close kin to rev-vdW-DF2, so their agreement shows little, and RPBE has no dispersion, so it binds large fragments too weakly. A star marks what is adsorbed. Each fragment is alone in its cell on a clean face, where a film that grows is crowded and rough. Energies are electronic, with no zero-point energy unless they say so. The slab is Rh120, with its lowest 60 atoms held, in a cell of 1.78 nm² by 25 Å, with a dipole correction. Its k-mesh is 2×2 shifted for structures and 2×2 shifted for energies, which are extrapolated from a Gaussian smearing of 0.2 eV. Each energy had a search for lower electronic states. rev-vdW-DF2's also tested for a magnet, and the other methods have spin only where it found one. Wavenumbers are with the slab held still, so by the reduced mass the stretch of a bond to one of its atoms is too low, by up to about half where that atom is much the lighter. Reactants and products are each at their lowest found, and apart, from runs that aren't among those timed here. For a metal complex that any cycle doses, a whole silane, H2, O2, O3 and N2O, that is only among the forms in which it lands from the gas. Free molecules and solids were relaxed in rev-vdW-DF2 too, in cells and meshes of their own, and each method has one cutoff for them and the slab. Atoms count as bonded within 1.22 times the sum of their covalent radii plus 0.1 Å, and hollows of different stacking aren't told apart.", "search": "The learned potential PET-MAD began 18 scans and 40 guesses with the bonds half made, and refined the lowest, which it also tried at 24 other places. Another learned potential climbed from 32 copies of the lowest tops. A second search began from a low pose of Rh(C2H4)2(Cp)* that DFT had relaxed, and DFT also tried pulling that apart. DFT tried 3 of the lowest paths, and a lower one may exist. Moves between sites and conformers are taken to be faster than the step. One calculator jumped between all these structures, which is the likely cause of any warning on its trajectory's energy.", "known_errors": ["Against 15 barriers of small molecules on Ru, Rh, Ir and NiAl, derived from measurements (three are those of functionals that match molecular beams, one of them RPBE), the mean absolute error was 0.41 eV (46% of the mean size) in rev-vdW-DF2, 0.50 (55%) in r²SCAN+rVV10, 0.35 (39%) in optB88-vdW and 0.16 (18%) in RPBE. On average rev-vdW-DF2 put the 7 from the gas 0.56 eV (77%) too low, the 5 splittings on the surface 0.29 eV (31%) too low and the 3 recombinations 0.28 eV (22%) too high. In rev-vdW-DF2, 29 differences between them of over 0.2 eV (0.87 on average) were 58% off, and 86% had the right sign. So rev-vdW-DF2 missed our pass mark (0.2 eV and 25%, with differences under 50% off and 85% right in sign). RPBE met it. Trends between faces are barely tested. No measured case had a halogen, a precursor or a large ligand, or was on Mo or a silicide.", "In all 26 whole reactions that were checked against tabulated enthalpies (of metal halides, carbonyls and RuO₄), all four methods put the way from the gaseous precursor to the film too far uphill, by a mean 1.6 to 1.9 eV a molecule (47% to 57% of the mean size). Their spread doesn't show this error, and how it's shared among the steps is unknown.", "A random 162 steps were searched again on PET-MAD alone, about three times as hard and from another seed. In rev-vdW-DF2 its top was over 0.1 eV lower (about 14% of a typical barrier) in 24, and that much higher in 11. Only 10 of the lower ones were converged saddles that lead to the products, and those were at most 0.5 eV lower.", "As a test of the program alone, VASP made r²SCAN+rVV10 single points on the same structures for 1099 steps of smaller fragments without spin. Its barriers differed from our DFT code's by a mean 0.004 eV (0.6% of their mean size), and by at most 0.03."], "outcome": "On the lowest proposed path DFT couldn't converge this step's saddle, so the barrier is only an estimate, which may be too high or too low. The top is no stationary point: DFT relaxed it with its reacting coordinates held where PET-MAD's path was highest, and with springs on any other bond within the adsorbate that was about to part. ", "reaction_energy_eV": {"rev-vdW-DF2": -1.42, "r²SCAN+rVV10": -1.56, "optB88-vdW": -1.27, "RPBE": -1.43, "range": "0.29 eV, 20% of their mean size (0.29 eV without RPBE)", "signs": "agree"}, "in_rev-vdW-DF2": {"apart": {"Rh(C2H4)2(Cp)*": "Rh to 5 Rh; C to 1 Rh (×5)", "Rh(cyclo[CCHCHCHCH])(C2H4)2*": "Rh to 5 Rh; C to 1 Rh (×6); H to 1 Rh (×2); C to 2 Rh", "H*": "H to 2 Rh"}, "at_the_top": {"bonds_to_the_slab_Å": {"Rh1–Rh(s)": [2.61, 2.62, 2.79, 2.8, 2.82], "C8–Rh(s)": [2.09], "C16–Rh(s)": [2.23], "C18–Rh(s)": [2.15], "C20–Rh(s)": [2.07, 2.19], "H21–Rh(s)": [1.62], "C22–Rh(s)": [2.11]}, "own_bonds_Å": {"Rh1–C2": 2.21, "Rh1–C5": 2.22, "C2–C5": 1.39, "Rh1–C11": 2.23, "C8–C11": 1.47, "Rh1–C14": 2.29, "C14–C16": 1.49, "C16–C18": 1.45, "C18–C20": 1.48, "C14–C22": 1.49, "C20–C22": 1.48}, "bader_charge_e": -0.34, "bader_charges_e": {"Rh1": 0.26, "C2": -0.09, "C5": -0.1, "C8": -0.11, "C11": -0.12, "C14": -0.08, "C16": -0.1, "C18": -0.1, "C20": -0.18, "C22": -0.09}, "work_function_eV": {"clean": 5.14, "with_it": 4.51}, "d_band_centre_of_the_bonded_atoms_when_clean_eV": -1.78, "largest_move_of_a_slab_atom_Å": 0.23, "wavenumbers_cm-1": "781i 65 72 112 123 139 152 155 170 174 204 213 236 276 306 348 354 360 402 465 470 514 552 585 601 687 687 714 741 748 777 798 868 871 882 905 923 930 936 963 975 997 1031 1061 1085 1167 1171 1175 1203 1221 1252 1293 1381 1393 1412 1481 1852 2890 2934 2935 2949 2959 2982 2999 3019 3020 3062 3078 3101", "structure_Å": "Rh1 0.00 0.00 0.96; C2 1.14 -1.51 2.11; H3 1.80 -2.06 1.42; H4 0.45 -2.13 2.67; C5 1.51 -0.24 2.57; H6 1.10 0.14 3.51; H7 2.44 0.22 2.23; C8 -2.18 -1.81 2.14; H9 -3.28 -1.88 2.20; H10 -1.68 -2.66 2.62; C11 -1.62 -0.48 2.41; H12 -1.01 -0.39 3.32; H13 -2.38 0.32 2.39; C14 -0.24 2.12 1.77; H15 0.03 1.76 2.77; C16 -1.52 2.88 1.82; H17 -2.23 2.69 2.62; C18 -1.31 4.22 1.30; H19 -1.76 5.13 1.72; C20 0.03 4.24 0.67; H21 0.78 5.59 1.08; C22 0.76 3.05 1.16; H23 1.66 3.21 1.77; Rh(s) -0.12 1.11 -1.41; Rh(s) 0.42 -1.52 -1.35; Rh(s) 2.28 0.24 -0.68; Rh(s) -2.33 0.69 0.02; Rh(s) -1.78 -1.97 0.09; Rh(s) -2.83 3.32 0.07; Rh(s) -0.66 3.77 -1.36; Rh(s) 1.16 5.53 -0.50; Rh(s) 1.78 2.83 -0.67"}}, "notes": ["Whatever has over nine atoms other than H is in a wider cell than the rest. Each energy is taken against its own cell's clean slab."], "doubts": ["Some of these results are doubtful; see the notes after them."], "notes_on_the_results": {"doubts": ["Rh(C2H4)2(Cp)* has a ring that lies on the slab, and holds its Rh by only one carbon, so it's well on the way to splitting.", "Rh(cyclo[CCHCHCHCH])(C2H4)2* has a ring that lies on the slab, and holds its Rh by only one carbon, so it's well on the way to splitting."]}, "run_times": ["a search for a fragment's poses with the learned potential PET-MAD (143 atoms): 2,230 s on 16 vCPUs (AMD EPYC).", "a search for a step's saddles with the learned potential PET-MAD, 2 runs (143 atoms): 2,086 to 3,342 s each on 16 vCPUs (AMD EPYC).", "rev-vdW-DF2 search for a saddle and its ends in our DFT code, with the learned potential PET-MAD choosing the steps, 4 runs (143 atoms): 1,942 to 5,650 s each on 16 vCPUs (AMD EPYC).", "rev-vdW-DF2 relaxation of a slab in our DFT code (120 atoms): 124 s on 16 vCPUs (AMD EPYC).", "rev-vdW-DF2 single point on a slab in our DFT code, with a search for lower electronic states, 3 runs (120 to 143 atoms): 351 to 678 s each on 16 vCPUs (AMD EPYC, Intel Xeon).", "r²SCAN+rVV10 single point on a slab in our DFT code, with a search for lower electronic states, 2 runs (120 to 143 atoms): 295 to 1,269 s each on 16 vCPUs (AMD EPYC, Intel Xeon).", "optB88-vdW single point on a slab in our DFT code, with a search for lower electronic states, 2 runs (120 to 143 atoms): 85 to 104 s each on 16 vCPUs (AMD EPYC).", "RPBE single point on a slab in our DFT code, with a search for lower electronic states, 2 runs (120 to 143 atoms): 79 to 174 s each on 16 vCPUs (AMD EPYC, Intel Xeon).", "searches for saddles and their ends with a learned potential, and not DFT (143 atoms): 32 s on one shared H100.", "rev-vdW-DF2 force constants of an adsorbate by finite differences in our DFT code, 4 runs (143 atoms): 1,554 to 2,173 s each on 16 vCPUs (AMD EPYC)."]}